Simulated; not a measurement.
{"material": "amorphous Hf₀.₇Mg₀.₃O₁.₄₆N₀.₁₆ on GaN", "family": "amorphous insulators on GaN and silicon carbide", "design": {"channel": "GaN", "host": "Hf", "guest": "Mg", "share": 0.3, "nitrogen": 0.1}, "what": "one periodic stack of amorphous Hf₀.₇Mg₀.₃O₁.₄₆N₀.₁₆ and GaN(0001), with two interfaces", "formula": "Ga120Hf30Mg13H18N128O70", "method": "Quenched from the melt with the learned potential PET-MAD, and partly relaxed in r²SCAN with the channel's inner planes held. The barriers use this stack's line-up, HSE06 edges for the channel, and dielectric-dependent PBE0 edges for the vibrating glass. The channel is two mirrored halves, whose backs are capped with hydrogen and face each other across a gap.", "check_against_measurements": {"summary": "Barriers for holes were compared with 18 photoemission values from three groups, mostly of simple oxides on GaN. A change of insulator within one group's values was 0.63 eV off, against 1.03 eV for predicting no change, but among the metal oxides alone it was hardly better than predicting no change. Barriers for electrons failed the same check (1.6 eV off, no better than no change), and oxynitrides, the interface's own dipole and the other properties are unchecked.", "properties": {"barrier for holes": {"bar": "missed, with an error in a change of 0.63 eV, where 0.5 was allowed and predicting no change gives 1.03", "least_change_taken_as_resolved": "0.65 eV"}}, "failed": {"barrier for electrons": "an error in a change of 1.63 eV, against a bar of 0.50 and 1.60 for predicting no change"}}, "known_limit": "Against 12 measured cases on GaN and SiC, ten of this method's conduction edges were within about 0.8 eV, as often high as low. MgO's was about 3 eV too low, and that of an oxide of Al and Ti 1.5 eV too high. So a change in the barrier for electrons between insulators was no better than predicting none.", "caveats": ["By our own rule, a cell is partly crystallised if its cations' strongest Bragg peak is over half a perfect crystal's. Glassy ones have 0.15 to 0.4 of it, and some lie between.", "The hybrid's gaps of these glasses can miss those of real films by about 2 eV either way. Silica's is 9.9 eV against a measured 8.9 (Afanas'ev and Stesmans, 2000), and MgO's barriers on GaN are 2.3 eV for holes and 0.1 for electrons, against a measured 1.2 and 2.8 (Supardan and colleagues, 2019)."], "against_photoemission": "This very pair wasn't compared. In the check's HfO₂ on GaN, the barrier for holes is 0.31 eV above the median of 2 series of measurements (whose values span 1.3 eV). Nitrogen moves the valence edge, and this design may miss by another amount.", "quench_ps": 13.8, "partly_crystallised": false, "strongest_bragg_peak_of_the_cations": 0.377, "barriers_ev": {"electrons": 1.673, "holes": 0.634}, "r2scan_gap_at_one_k_point_ev": 1.834, "largest_force_left_ev_angstrom": 0.112, "structure_from_learned_potential": {"lattice_angstrom": [[9.567, 5.524, 0.0], [-9.567, 5.524, 0.0], [0.0, 0.0, 46.56]], "sites_fractional": [["Ga", 0.0017, 0.5039, 0.5997], ["Ga", 0.1718, 0.8401, 0.6009], ["Ga", 0.0006, 0.002, 0.6037], ["Ga", 0.1698, 0.3361, 0.6018], ["Ga", 0.3365, 0.671, 0.604], ["Ga", 0.3325, 0.1702, 0.6016], ["Ga", 0.5033, 0.5022, 0.6037], ["Ga", 0.6652, 0.8337, 0.603], ["Ga", 0.5029, 0.0015, 0.6027], ["Ga", 0.6685, 0.3352, 0.6022], ["Ga", 0.8319, 0.6677, 0.6005], ["Ga", 0.8352, 0.1686, 0.6061], ["N", 0.1707, 0.6712, 0.5887], ["N", 0.3372, 0.0053, 0.5884], ["N", 0.1656, 0.1684, 0.5884], ["N", 0.3373, 0.5042, 0.5897], ["N", 0.5014, 0.8355, 0.5886], ["N", 0.5009, 0.3362, 0.5888], ["N", 0.6659, 0.668, 0.5888], ["N", 0.8328, 0.0018, 0.5897], ["N", 0.6707, 0.1687, 0.5898], ["N", 0.8336, 0.501, 0.5878], ["N", 0.0012, 0.8348, 0.5887], ["N", 0.0007, 0.3345, 0.5893], ["Ga", 0.1679, 0.6674, 0.5466], ["Ga", 0.3348, 0.0012, 0.5465], ["Ga", 0.1664, 0.1665, 0.5467], ["Ga", 0.3344, 0.501, 0.5473], ["Ga", 0.5001, 0.8334, 0.547], ["Ga", 0.5002, 0.3342, 0.5469], ["Ga", 0.6661, 0.6671, 0.5468], ["Ga", 0.8334, 0.0006, 0.5477], ["Ga", 0.668, 0.1667, 0.5475], ["Ga", 0.8326, 0.4997, 0.5461], ["Ga", 0.0006, 0.8341, 0.5467], ["Ga", 0.9994, 0.3321, 0.547], ["N", 0.0, 0.5, 0.5331], ["N", 0.1667, 0.8333, 0.5331], ["N", 0.0, 0.0, 0.5331], ["N", 0.1667, 0.3333, 0.5331], ["N", 0.3333, 0.6667, 0.5331], ["N", 0.3333, 0.1667, 0.5331], ["N", 0.5, 0.5, 0.5331], ["N", 0.6667, 0.8333, 0.5331], ["N", 0.5, 0.0, 0.5331], ["N", 0.6667, 0.3333, 0.5331], ["N", 0.8333, 0.6667, 0.5331], ["N", 0.8333, 0.1667, 0.5331], ["Ga", 0.0, 0.5, 0.491], ["Ga", 0.1667, 0.8333, 0.491], ["Ga", 0.0, 0.0, 0.491], ["Ga", 0.1667, 0.3333, 0.491], ["Ga", 0.3333, 0.6667, 0.491], ["Ga", 0.3333, 0.1667, 0.491], ["Ga", 0.5, 0.5, 0.491], ["Ga", 0.6667, 0.8333, 0.491], ["Ga", 0.5, 0.0, 0.491], ["Ga", 0.6667, 0.3333, 0.491], ["Ga", 0.8333, 0.6667, 0.491], ["Ga", 0.8333, 0.1667, 0.491], ["N", 0.1667, 0.6667, 0.4773], ["N", 0.3333, 1.0, 0.4773], ["N", 0.1667, 0.1667, 0.4773], ["N", 0.3333, 0.5, 0.4773], ["N", 0.5, 0.8333, 0.4773], ["N", 0.5, 0.3333, 0.4773], ["N", 0.6667, 0.6667, 0.4773], ["N", 0.8333, 1.0, 0.4773], ["N", 0.6667, 0.1667, 0.4773], ["N", 0.8333, 0.5, 0.4773], ["N", 0.0, 0.8333, 0.4773], ["N", 1.0, 0.3333, 0.4773], ["Ga", 0.1667, 0.6667, 0.4353], ["Ga", 0.3333, 1.0, 0.4353], ["Ga", 0.1667, 0.1667, 0.4353], ["Ga", 0.3333, 0.5, 0.4353], ["Ga", 0.5, 0.8333, 0.4353], ["Ga", 0.5, 0.3333, 0.4353], ["Ga", 0.6667, 0.6667, 0.4353], ["Ga", 0.8333, 1.0, 0.4353], ["Ga", 0.6667, 0.1667, 0.4353], ["Ga", 0.8333, 0.5, 0.4353], ["Ga", 0.0, 0.8333, 0.4353], ["Ga", 1.0, 0.3333, 0.4353], ["N", 0.0, 0.5, 0.4215], ["N", 0.1667, 0.8333, 0.4215], ["N", 0.0, 0.0, 0.4215], ["N", 0.1667, 0.3333, 0.4215], ["N", 0.3333, 0.6667, 0.4215], ["N", 0.3333, 0.1667, 0.4215], ["N", 0.5, 0.5, 0.4215], ["N", 0.6667, 0.8333, 0.4215], ["N", 0.5, 0.0, 0.4215], ["N", 0.6667, 0.3333, 0.4215], ["N", 0.8333, 0.6667, 0.4215], ["N", 0.8333, 0.1667, 0.4215], ["Ga", 0.0, 0.5, 0.3795], ["Ga", 0.1667, 0.8333, 0.3795], ["Ga", 0.0, 0.0, 0.3795], ["Ga", 0.1667, 0.3333, 0.3795], ["Ga", 0.3333, 0.6667, 0.3795], ["Ga", 0.3333, 0.1667, 0.3795], ["Ga", 0.5, 0.5, 0.3795], ["Ga", 0.6667, 0.8333, 0.3795], ["Ga", 0.5, 0.0, 0.3795], ["Ga", 0.6667, 0.3333, 0.3795], ["Ga", 0.8333, 0.6667, 0.3795], ["Ga", 0.8333, 0.1667, 0.3795], ["N", 0.1667, 0.6667, 0.3657], ["N", 0.3333, 1.0, 0.3657], ["N", 0.1667, 0.1667, 0.3657], ["N", 0.3333, 0.5, 0.3657], ["N", 0.5, 0.8333, 0.3657], ["N", 0.5, 0.3333, 0.3657], ["N", 0.6667, 0.6667, 0.3657], ["N", 0.8333, 1.0, 0.3657], ["N", 0.6667, 0.1667, 0.3657], ["N", 0.8333, 0.5, 0.3657], ["N", 0.0, 0.8333, 0.3657], ["N", 1.0, 0.3333, 0.3657], ["H", 0.3333, 1.0, 0.3438], ["H", 0.1667, 0.1667, 0.3438], ["H", 0.3333, 0.5, 0.3438], ["H", 0.5, 0.8333, 0.3438], ["H", 0.6667, 0.6667, 0.3438], ["H", 0.6667, 0.1667, 0.3438], ["H", 0.8333, 0.5, 0.3438], ["H", 0.0, 0.8333, 0.3438], ["H", 1.0, 0.3333, 0.3438], ["Ga", 0.0045, 0.5004, 0.0025], ["Ga", 0.1728, 0.8379, 0.0025], ["Ga", 0.0025, 0.0009, 0.9994], ["Ga", 0.1692, 0.3318, 0.9995], ["Ga", 0.3397, 0.6701, 0.9968], ["Ga", 0.3344, 0.1669, 0.0004], ["Ga", 0.5043, 0.5016, 0.0024], ["Ga", 0.6687, 0.8316, 0.0008], ["Ga", 0.5018, 0.0006, 0.999], ["Ga", 0.6685, 0.333, 0.0007], ["Ga", 0.8447, 0.6676, 0.001], ["Ga", 0.8358, 0.1641, 0.001], ["N", 0.1743, 0.6703, 0.0141], ["N", 0.3393, 0.0043, 0.0141], ["N", 0.1686, 0.1662, 0.0136], ["N", 0.3351, 0.5017, 0.013], ["N", 0.5024, 0.8348, 0.0128], ["N", 0.5008, 0.3314, 0.0143], ["N", 0.6748, 0.6679, 0.0142], ["N", 0.8358, 0.998, 0.0141], ["N", 0.6684, 0.1655, 0.0136], ["N", 0.8352, 0.4972, 0.0145], ["N", 0.0057, 0.8381, 0.0144], ["N", 0.0024, 0.331, 0.0138], ["Ga", 0.1686, 0.6675, 0.0559], ["Ga", 0.3348, 0.001, 0.0561], ["Ga", 0.1669, 0.1666, 0.0557], ["Ga", 0.3329, 0.5007, 0.0553], ["Ga", 0.4996, 0.833, 0.0552], ["Ga", 0.5, 0.3326, 0.0561], ["Ga", 0.6681, 0.6672, 0.056], ["Ga", 0.8338, 0.9997, 0.0559], ["Ga", 0.6665, 0.1661, 0.0556], ["Ga", 0.8331, 0.4994, 0.0563], ["Ga", 0.0004, 0.8345, 0.0561], ["Ga", 0.0004, 0.3326, 0.0559], ["N", 0.0, 0.5, 0.0695], ["N", 0.1667, 0.8333, 0.0695], ["N", 0.0, 0.0, 0.0695], ["N", 0.1667, 0.3333, 0.0695], ["N", 0.3333, 0.6667, 0.0695], ["N", 0.3333, 0.1667, 0.0695], ["N", 0.5, 0.5, 0.0695], ["N", 0.6667, 0.8333, 0.0695], ["N", 0.5, 0.0, 0.0695], ["N", 0.6667, 0.3333, 0.0695], ["N", 0.8333, 0.6667, 0.0695], ["N", 0.8333, 0.1667, 0.0695], ["Ga", 0.0, 0.5, 0.1116], ["Ga", 0.1667, 0.8333, 0.1116], ["Ga", 0.0, 0.0, 0.1116], ["Ga", 0.1667, 0.3333, 0.1116], ["Ga", 0.3333, 0.6667, 0.1116], ["Ga", 0.3333, 0.1667, 0.1116], ["Ga", 0.5, 0.5, 0.1116], ["Ga", 0.6667, 0.8333, 0.1116], ["Ga", 0.5, 0.0, 0.1116], ["Ga", 0.6667, 0.3333, 0.1116], ["Ga", 0.8333, 0.6667, 0.1116], ["Ga", 0.8333, 0.1667, 0.1116], ["N", 0.1667, 0.6667, 0.1253], ["N", 0.3333, 1.0, 0.1253], ["N", 0.1667, 0.1667, 0.1253], ["N", 0.3333, 0.5, 0.1253], ["N", 0.5, 0.8333, 0.1253], ["N", 0.5, 0.3333, 0.1253], ["N", 0.6667, 0.6667, 0.1253], ["N", 0.8333, 1.0, 0.1253], ["N", 0.6667, 0.1667, 0.1253], ["N", 0.8333, 0.5, 0.1253], ["N", 0.0, 0.8333, 0.1253], ["N", 1.0, 0.3333, 0.1253], ["Ga", 0.1667, 0.6667, 0.1673], ["Ga", 0.3333, 1.0, 0.1673], ["Ga", 0.1667, 0.1667, 0.1673], ["Ga", 0.3333, 0.5, 0.1673], ["Ga", 0.5, 0.8333, 0.1673], ["Ga", 0.5, 0.3333, 0.1673], ["Ga", 0.6667, 0.6667, 0.1673], ["Ga", 0.8333, 1.0, 0.1673], ["Ga", 0.6667, 0.1667, 0.1673], ["Ga", 0.8333, 0.5, 0.1673], ["Ga", 0.0, 0.8333, 0.1673], ["Ga", 1.0, 0.3333, 0.1673], ["N", 0.0, 0.5, 0.1811], ["N", 0.1667, 0.8333, 0.1811], ["N", 0.0, 0.0, 0.1811], ["N", 0.1667, 0.3333, 0.1811], ["N", 0.3333, 0.6667, 0.1811], ["N", 0.3333, 0.1667, 0.1811], ["N", 0.5, 0.5, 0.1811], ["N", 0.6667, 0.8333, 0.1811], ["N", 0.5, 0.0, 0.1811], ["N", 0.6667, 0.3333, 0.1811], ["N", 0.8333, 0.6667, 0.1811], ["N", 0.8333, 0.1667, 0.1811], ["Ga", 0.0, 0.5, 0.2231], ["Ga", 0.1667, 0.8333, 0.2231], ["Ga", 0.0, 0.0, 0.2231], ["Ga", 0.1667, 0.3333, 0.2231], ["Ga", 0.3333, 0.6667, 0.2231], ["Ga", 0.3333, 0.1667, 0.2231], ["Ga", 0.5, 0.5, 0.2231], ["Ga", 0.6667, 0.8333, 0.2231], ["Ga", 0.5, 0.0, 0.2231], ["Ga", 0.6667, 0.3333, 0.2231], ["Ga", 0.8333, 0.6667, 0.2231], ["Ga", 0.8333, 0.1667, 0.2231], ["N", 0.1667, 0.6667, 0.2369], ["N", 0.3333, 1.0, 0.2369], ["N", 0.1667, 0.1667, 0.2369], ["N", 0.3333, 0.5, 0.2369], ["N", 0.5, 0.8333, 0.2369], ["N", 0.5, 0.3333, 0.2369], ["N", 0.6667, 0.6667, 0.2369], ["N", 0.8333, 1.0, 0.2369], ["N", 0.6667, 0.1667, 0.2369], ["N", 0.8333, 0.5, 0.2369], ["N", 0.0, 0.8333, 0.2369], ["N", 1.0, 0.3333, 0.2369], ["H", 0.3333, 1.0, 0.2588], ["H", 0.1667, 0.1667, 0.2588], ["H", 0.3333, 0.5, 0.2588], ["H", 0.5, 0.8333, 0.2588], ["H", 0.6667, 0.6667, 0.2588], ["H", 0.6667, 0.1667, 0.2588], ["H", 0.8333, 0.5, 0.2588], ["H", 0.0, 0.8333, 0.2588], ["H", 1.0, 0.3333, 0.2588], ["N", 0.0011, 0.9951, 0.6438], ["Mg", 0.4925, 0.1685, 0.6584], ["O", 0.6482, 0.8645, 0.828], ["O", 0.0016, 0.1292, 0.8484], ["O", 0.0907, 0.6616, 0.8587], ["O", 0.336, 0.3279, 0.9135], ["O", 0.9211, 0.6324, 0.9078], ["O", 0.654, 0.3356, 0.6416], ["O", 0.9565, 0.6512, 0.7398], ["O", 0.0529, 0.3953, 0.7033], ["O", 0.4913, 0.003, 0.6423], ["O", 0.2421, 0.8268, 0.9077], ["O", 0.1506, 0.4872, 0.8055], ["Hf", 0.1531, 0.1734, 0.9307], ["O", 0.1186, 0.7113, 0.7968], ["Hf", 0.8845, 0.1847, 0.8719], ["O", 0.2379, 0.2333, 0.8044], ["O", 0.6651, 0.8285, 0.6432], ["Hf", 0.0214, 0.359, 0.6606], ["O", 0.1617, 0.6879, 0.6873], ["O", 0.1668, 0.3242, 0.9596], ["Mg", 0.1817, 0.494, 0.944], ["O", 0.9737, 0.1352, 0.9093], ["O", 0.4893, 0.007, 0.9583], ["Hf", 0.0628, 0.5734, 0.7197], ["Hf", 0.9793, 0.9525, 0.8329], ["Hf", 0.6734, 0.4886, 0.6689], ["Mg", 0.2525, 0.6833, 0.8826], ["O", 0.2131, 0.2009, 0.6921], ["O", 0.6602, 0.9873, 0.917], ["O", 0.4757, 0.2888, 0.8568], ["Hf", 0.7844, 0.6617, 0.8842], ["Hf", 0.0198, 0.5383, 0.8229], ["O", 0.7715, 0.792, 0.9135], ["Hf", 0.104, 0.1135, 0.7727], ["O", 0.5451, 0.1341, 0.7383], ["O", 0.2348, 0.646, 0.744], ["Mg", 0.5285, 0.9996, 0.7644], ["O", 0.9159, 0.0004, 0.7943], ["Hf", 0.8325, 0.9852, 0.6619], ["N", 0.7714, 0.4655, 0.859], ["Hf", 0.4154, 0.1674, 0.7194], ["O", 0.6237, 0.4995, 0.9106], ["Hf", 0.0511, 0.6769, 0.9402], ["O", 0.0644, 0.2314, 0.748], ["O", 0.3569, 0.5053, 0.696], ["Mg", 0.4409, 0.4201, 0.8778], ["Hf", 0.4228, 0.6754, 0.7317], ["O", 0.4334, 0.0437, 0.8592], ["Hf", 0.6925, 0.8042, 0.7885], ["O", 0.7933, 0.7544, 0.7565], ["Hf", 0.9367, 0.477, 0.885], ["Mg", 0.3368, 0.3531, 0.6631], ["O", 0.669, 0.6409, 0.6945], ["Hf", 0.4806, 0.6658, 0.846], ["O", 0.1121, 0.5528, 0.9119], ["O", 0.3648, 0.4909, 0.7522], ["O", 0.3705, 0.7534, 0.8298], ["O", 0.67, 0.8157, 0.961], ["Hf", 0.3585, 0.85, 0.6694], ["O", 0.1826, 0.8553, 0.9623], ["O", 0.5084, 0.1744, 0.9136], ["O", 0.5126, 0.5046, 0.6446], ["Mg", 0.4094, 0.4054, 0.7838], ["Hf", 0.3224, 0.9959, 0.9326], ["O", 0.3337, 0.4673, 0.8508], ["Hf", 0.1677, 0.0243, 0.6691], ["O", 0.469, 0.7958, 0.6958], ["O", 0.9993, 0.0198, 0.9592], ["O", 0.1796, 0.3558, 0.6421], ["N", 0.8592, 0.1762, 0.6478], ["O", 0.8518, 0.5232, 0.7999], ["Hf", 0.6165, 0.2398, 0.8733], ["O", 0.5338, 0.5012, 0.9637], ["O", 0.6206, 0.6001, 0.8575], ["Mg", 0.5007, 0.6659, 0.6662], ["O", 0.3264, 0.1668, 0.959], ["Hf", 0.2291, 0.3408, 0.7235], ["O", 0.3044, 0.2254, 0.7469], ["N", 0.5353, 0.813, 0.7646], ["O", 0.9467, 0.8355, 0.8679], ["O", 0.0314, 0.5187, 0.9637], ["Mg", 0.7033, 0.6568, 0.9459], ["Hf", 0.5183, 0.9626, 0.8326], ["Mg", 0.1533, 0.3428, 0.8319], ["O", 0.5285, 0.3442, 0.803], ["O", 0.0085, 0.5131, 0.6404], ["O", 0.8453, 0.9355, 0.7022], ["Hf", 0.6792, 0.1659, 0.9368], ["O", 0.5607, 0.6051, 0.8034], ["Hf", 0.686, 0.5126, 0.8216], ["O", 0.6986, 0.131, 0.8522], ["Mg", 0.4998, 0.7888, 0.9288], ["O", 0.8653, 0.5385, 0.6894], ["O", 0.3464, 0.6681, 0.957], ["Mg", 0.2783, 0.6786, 0.7893], ["Hf", 0.38, 0.1497, 0.8229], ["O", 0.3562, 0.6971, 0.643], ["O", 0.3263, 0.1758, 0.6417], ["O", 0.1873, 0.0311, 0.91], ["Hf", 0.9673, 0.7344, 0.7784], ["O", 0.8118, 0.1355, 0.9615], ["N", 0.9973, 0.375, 0.8559], ["Hf", 0.5023, 0.3478, 0.9375], ["O", 0.4454, 0.7142, 0.8867], ["O", 0.8254, 0.6419, 0.6405], ["Hf", 0.844, 0.7647, 0.7145], ["O", 0.0199, 0.8336, 0.6892], ["Mg", 0.1514, 0.8866, 0.8739], ["Hf", 0.0023, 0.682, 0.6608], ["O", 0.0961, 0.932, 0.767], ["O", 0.1785, 0.8482, 0.6419], ["O", 0.8437, 0.7478, 0.813], ["N", 0.3385, 0.0144, 0.6893], ["N", 0.7934, 0.2821, 0.9018], ["O", 0.6496, 0.3113, 0.9608], ["N", 0.4648, 0.0459, 0.8016], ["Hf", 0.8203, 0.972, 0.9347], ["O", 0.5213, 0.3202, 0.6906], ["O", 0.1764, 0.9964, 0.8358], ["O", 0.8778, 0.6711, 0.9619]]}, "structure_after_r2scan": {"lattice_angstrom": [[9.567, 5.524, 0.0], [-9.567, 5.524, 0.0], [0.0, 0.0, 46.56]], "sites_fractional": [["Ga", 0.0022, 0.5035, 0.599], ["Ga", 0.1711, 0.8384, 0.6009], ["Ga", 0.9997, 0.0004, 0.6037], ["Ga", 0.1694, 0.3355, 0.6021], ["Ga", 0.3356, 0.6701, 0.604], ["Ga", 0.3318, 0.169, 0.6017], ["Ga", 0.5035, 0.5014, 0.6043], ["Ga", 0.6646, 0.8327, 0.6032], ["Ga", 0.5019, 0.9999, 0.6032], ["Ga", 0.6677, 0.3339, 0.6026], ["Ga", 0.8319, 0.6659, 0.6009], ["Ga", 0.8352, 0.1685, 0.6057], ["N", 0.1712, 0.6713, 0.5882], ["N", 0.3366, 0.0043, 0.5885], ["N", 0.1654, 0.1678, 0.5885], ["N", 0.3376, 0.5035, 0.5898], ["N", 0.501, 0.8347, 0.5888], ["N", 0.5004, 0.3355, 0.5889], ["N", 0.6661, 0.6672, 0.5891], ["N", 0.832, 0.0009, 0.5896], ["N", 0.6694, 0.1673, 0.5898], ["N", 0.8328, 0.4994, 0.5877], ["N", 0.0007, 0.8332, 0.5887], ["N", 0.0012, 0.334, 0.5889], ["Ga", 0.1684, 0.6679, 0.5465], ["Ga", 0.3345, 0.001, 0.5468], ["Ga", 0.1662, 0.1666, 0.5469], ["Ga", 0.3345, 0.5009, 0.5476], ["Ga", 0.5003, 0.8337, 0.5472], ["Ga", 0.5001, 0.3341, 0.5471], ["Ga", 0.6659, 0.6667, 0.5471], ["Ga", 0.833, 0.0004, 0.5477], ["Ga", 0.6675, 0.1665, 0.5477], ["Ga", 0.8325, 0.4995, 0.5462], ["Ga", 0.0001, 0.8337, 0.5468], ["Ga", 0.9995, 0.3319, 0.5469], ["N", 0.0, 0.5, 0.5331], ["N", 0.1667, 0.8333, 0.5331], ["N", 0.0, 0.0, 0.5331], ["N", 0.1667, 0.3333, 0.5331], ["N", 0.3333, 0.6667, 0.5331], ["N", 0.3333, 0.1667, 0.5331], ["N", 0.5, 0.5, 0.5331], ["N", 0.6667, 0.8333, 0.5331], ["N", 0.5, 0.0, 0.5331], ["N", 0.6667, 0.3333, 0.5331], ["N", 0.8333, 0.6667, 0.5331], ["N", 0.8333, 0.1667, 0.5331], ["Ga", 0.0, 0.5, 0.491], ["Ga", 0.1667, 0.8333, 0.491], ["Ga", 0.0, 0.0, 0.491], ["Ga", 0.1667, 0.3333, 0.491], ["Ga", 0.3333, 0.6667, 0.491], ["Ga", 0.3333, 0.1667, 0.491], ["Ga", 0.5, 0.5, 0.491], ["Ga", 0.6667, 0.8333, 0.491], ["Ga", 0.5, 0.0, 0.491], ["Ga", 0.6667, 0.3333, 0.491], ["Ga", 0.8333, 0.6667, 0.491], ["Ga", 0.8333, 0.1667, 0.491], ["N", 0.1667, 0.6667, 0.4773], ["N", 0.3333, 1.0, 0.4773], ["N", 0.1667, 0.1667, 0.4773], ["N", 0.3333, 0.5, 0.4773], ["N", 0.5, 0.8333, 0.4773], ["N", 0.5, 0.3333, 0.4773], ["N", 0.6667, 0.6667, 0.4773], ["N", 0.8333, 1.0, 0.4773], ["N", 0.6667, 0.1667, 0.4773], ["N", 0.8333, 0.5, 0.4773], ["N", 0.0, 0.8333, 0.4773], ["N", 1.0, 0.3333, 0.4773], ["Ga", 0.1667, 0.6667, 0.4353], ["Ga", 0.3333, 1.0, 0.4353], ["Ga", 0.1667, 0.1667, 0.4353], ["Ga", 0.3333, 0.5, 0.4353], ["Ga", 0.5, 0.8333, 0.4353], ["Ga", 0.5, 0.3333, 0.4353], ["Ga", 0.6667, 0.6667, 0.4353], ["Ga", 0.8333, 1.0, 0.4353], ["Ga", 0.6667, 0.1667, 0.4353], ["Ga", 0.8333, 0.5, 0.4353], ["Ga", 0.0, 0.8333, 0.4353], ["Ga", 1.0, 0.3333, 0.4353], ["N", 0.0, 0.5, 0.4215], ["N", 0.1667, 0.8333, 0.4215], ["N", 0.0, 0.0, 0.4215], ["N", 0.1667, 0.3333, 0.4215], ["N", 0.3333, 0.6667, 0.4215], ["N", 0.3333, 0.1667, 0.4215], ["N", 0.5, 0.5, 0.4215], ["N", 0.6667, 0.8333, 0.4215], ["N", 0.5, 0.0, 0.4215], ["N", 0.6667, 0.3333, 0.4215], ["N", 0.8333, 0.6667, 0.4215], ["N", 0.8333, 0.1667, 0.4215], ["Ga", 0.0, 0.5, 0.3795], ["Ga", 0.1667, 0.8333, 0.3795], ["Ga", 0.0, 0.0, 0.3795], ["Ga", 0.1667, 0.3333, 0.3795], ["Ga", 0.3333, 0.6667, 0.3795], ["Ga", 0.3333, 0.1667, 0.3795], ["Ga", 0.5, 0.5, 0.3795], ["Ga", 0.6667, 0.8333, 0.3795], ["Ga", 0.5, 0.0, 0.3795], ["Ga", 0.6667, 0.3333, 0.3795], ["Ga", 0.8333, 0.6667, 0.3795], ["Ga", 0.8333, 0.1667, 0.3795], ["N", 0.1667, 0.6667, 0.3657], ["N", 0.3333, 1.0, 0.3657], ["N", 0.1667, 0.1667, 0.3657], ["N", 0.3333, 0.5, 0.3657], ["N", 0.5, 0.8333, 0.3657], ["N", 0.5, 0.3333, 0.3657], ["N", 0.6667, 0.6667, 0.3657], ["N", 0.8333, 1.0, 0.3657], ["N", 0.6667, 0.1667, 0.3657], ["N", 0.8333, 0.5, 0.3657], ["N", 0.0, 0.8333, 0.3657], ["N", 1.0, 0.3333, 0.3657], ["H", 0.3333, 1.0, 0.3438], ["H", 0.1667, 0.1667, 0.3438], ["H", 0.3333, 0.5, 0.3438], ["H", 0.5, 0.8333, 0.3438], ["H", 0.6667, 0.6667, 0.3438], ["H", 0.6667, 0.1667, 0.3438], ["H", 0.8333, 0.5, 0.3438], ["H", 0.0, 0.8333, 0.3438], ["H", 1.0, 0.3333, 0.3438], ["Ga", 0.9998, 0.4988, 0.0023], ["Ga", 0.1674, 0.8349, 0.002], ["Ga", 0.997, 0.9985, 0.999], ["Ga", 0.1643, 0.3298, 0.9991], ["Ga", 0.3355, 0.668, 0.9965], ["Ga", 0.3288, 0.1642, 0.9999], ["Ga", 0.4993, 0.499, 0.0021], ["Ga", 0.6645, 0.8295, 0.0009], ["Ga", 0.4958, 0.9979, 0.9986], ["Ga", 0.6632, 0.3306, 0.0002], ["Ga", 0.8391, 0.6656, 0.0009], ["Ga", 0.8304, 0.1618, 0.0003], ["N", 0.1703, 0.6684, 0.0139], ["N", 0.3338, 0.0017, 0.0139], ["N", 0.1636, 0.1642, 0.0134], ["N", 0.3307, 0.4997, 0.0129], ["N", 0.4981, 0.833, 0.0127], ["N", 0.496, 0.3288, 0.0141], ["N", 0.6697, 0.6651, 0.0143], ["N", 0.8318, 0.9968, 0.014], ["N", 0.6635, 0.1633, 0.0134], ["N", 0.8305, 0.4951, 0.0144], ["N", 0.0011, 0.836, 0.0142], ["N", 0.9977, 0.3291, 0.0136], ["Ga", 0.1684, 0.6673, 0.0557], ["Ga", 0.3341, 0.0008, 0.0558], ["Ga", 0.1662, 0.1664, 0.0554], ["Ga", 0.3323, 0.5005, 0.0551], ["Ga", 0.499, 0.8331, 0.0551], ["Ga", 0.4994, 0.3323, 0.0559], ["Ga", 0.6676, 0.6668, 0.056], ["Ga", 0.8335, 0.9996, 0.0557], ["Ga", 0.666, 0.1659, 0.0554], ["Ga", 0.8325, 0.4992, 0.0561], ["Ga", 0.0, 0.8343, 0.0559], ["Ga", 0.9998, 0.3323, 0.0556], ["N", 0.0, 0.5, 0.0695], ["N", 0.1667, 0.8333, 0.0695], ["N", 0.0, 0.0, 0.0695], ["N", 0.1667, 0.3333, 0.0695], ["N", 0.3333, 0.6667, 0.0695], ["N", 0.3333, 0.1667, 0.0695], ["N", 0.5, 0.5, 0.0695], ["N", 0.6667, 0.8333, 0.0695], ["N", 0.5, 0.0, 0.0695], ["N", 0.6667, 0.3333, 0.0695], ["N", 0.8333, 0.6667, 0.0695], ["N", 0.8333, 0.1667, 0.0695], ["Ga", 0.0, 0.5, 0.1116], ["Ga", 0.1667, 0.8333, 0.1116], ["Ga", 0.0, 0.0, 0.1116], ["Ga", 0.1667, 0.3333, 0.1116], ["Ga", 0.3333, 0.6667, 0.1116], ["Ga", 0.3333, 0.1667, 0.1116], ["Ga", 0.5, 0.5, 0.1116], ["Ga", 0.6667, 0.8333, 0.1116], ["Ga", 0.5, 0.0, 0.1116], ["Ga", 0.6667, 0.3333, 0.1116], ["Ga", 0.8333, 0.6667, 0.1116], ["Ga", 0.8333, 0.1667, 0.1116], ["N", 0.1667, 0.6667, 0.1253], ["N", 0.3333, 1.0, 0.1253], ["N", 0.1667, 0.1667, 0.1253], ["N", 0.3333, 0.5, 0.1253], ["N", 0.5, 0.8333, 0.1253], ["N", 0.5, 0.3333, 0.1253], ["N", 0.6667, 0.6667, 0.1253], ["N", 0.8333, 1.0, 0.1253], ["N", 0.6667, 0.1667, 0.1253], ["N", 0.8333, 0.5, 0.1253], ["N", 0.0, 0.8333, 0.1253], ["N", 1.0, 0.3333, 0.1253], ["Ga", 0.1667, 0.6667, 0.1673], ["Ga", 0.3333, 1.0, 0.1673], ["Ga", 0.1667, 0.1667, 0.1673], ["Ga", 0.3333, 0.5, 0.1673], ["Ga", 0.5, 0.8333, 0.1673], ["Ga", 0.5, 0.3333, 0.1673], ["Ga", 0.6667, 0.6667, 0.1673], ["Ga", 0.8333, 1.0, 0.1673], ["Ga", 0.6667, 0.1667, 0.1673], ["Ga", 0.8333, 0.5, 0.1673], ["Ga", 0.0, 0.8333, 0.1673], ["Ga", 1.0, 0.3333, 0.1673], ["N", 0.0, 0.5, 0.1811], ["N", 0.1667, 0.8333, 0.1811], ["N", 0.0, 0.0, 0.1811], ["N", 0.1667, 0.3333, 0.1811], ["N", 0.3333, 0.6667, 0.1811], ["N", 0.3333, 0.1667, 0.1811], ["N", 0.5, 0.5, 0.1811], ["N", 0.6667, 0.8333, 0.1811], ["N", 0.5, 0.0, 0.1811], ["N", 0.6667, 0.3333, 0.1811], ["N", 0.8333, 0.6667, 0.1811], ["N", 0.8333, 0.1667, 0.1811], ["Ga", 0.0, 0.5, 0.2231], ["Ga", 0.1667, 0.8333, 0.2231], ["Ga", 0.0, 0.0, 0.2231], ["Ga", 0.1667, 0.3333, 0.2231], ["Ga", 0.3333, 0.6667, 0.2231], ["Ga", 0.3333, 0.1667, 0.2231], ["Ga", 0.5, 0.5, 0.2231], ["Ga", 0.6667, 0.8333, 0.2231], ["Ga", 0.5, 0.0, 0.2231], ["Ga", 0.6667, 0.3333, 0.2231], ["Ga", 0.8333, 0.6667, 0.2231], ["Ga", 0.8333, 0.1667, 0.2231], ["N", 0.1667, 0.6667, 0.2369], ["N", 0.3333, 1.0, 0.2369], ["N", 0.1667, 0.1667, 0.2369], ["N", 0.3333, 0.5, 0.2369], ["N", 0.5, 0.8333, 0.2369], ["N", 0.5, 0.3333, 0.2369], ["N", 0.6667, 0.6667, 0.2369], ["N", 0.8333, 1.0, 0.2369], ["N", 0.6667, 0.1667, 0.2369], ["N", 0.8333, 0.5, 0.2369], ["N", 0.0, 0.8333, 0.2369], ["N", 1.0, 0.3333, 0.2369], ["H", 0.3333, 1.0, 0.2588], ["H", 0.1667, 0.1667, 0.2588], ["H", 0.3333, 0.5, 0.2588], ["H", 0.5, 0.8333, 0.2588], ["H", 0.6667, 0.6667, 0.2588], ["H", 0.6667, 0.1667, 0.2588], ["H", 0.8333, 0.5, 0.2588], ["H", 0.0, 0.8333, 0.2588], ["H", 1.0, 0.3333, 0.2588], ["N", 0.9951, 0.9896, 0.6436], ["Mg", 0.4896, 0.1654, 0.659], ["O", 0.6161, 0.8507, 0.8277], ["O", 0.9688, 0.1155, 0.8467], ["O", 0.0642, 0.651, 0.8589], ["O", 0.3202, 0.3194, 0.9129], ["O", 0.9036, 0.6269, 0.9078], ["O", 0.6501, 0.3316, 0.6416], ["O", 0.9252, 0.6239, 0.7399], ["O", 0.054, 0.3889, 0.7037], ["O", 0.4857, 0.9983, 0.6426], ["O", 0.2233, 0.8199, 0.9069], ["O", 0.1041, 0.4756, 0.8055], ["Hf", 0.1362, 0.1664, 0.9304], ["O", 0.0737, 0.7026, 0.7982], ["Hf", 0.858, 0.1712, 0.8721], ["O", 0.2076, 0.203, 0.8021], ["O", 0.6623, 0.829, 0.6434], ["Hf", 0.0194, 0.3611, 0.6605], ["O", 0.156, 0.6827, 0.6885], ["O", 0.156, 0.3208, 0.9593], ["Mg", 0.1717, 0.4916, 0.9437], ["O", 0.9575, 0.1258, 0.9087], ["O", 0.4738, 0.0007, 0.9582], ["Hf", 0.04, 0.5601, 0.7193], ["Hf", 0.9551, 0.9409, 0.8325], ["Hf", 0.6755, 0.4866, 0.6701], ["Mg", 0.2312, 0.675, 0.8811], ["O", 0.2048, 0.1955, 0.6916], ["O", 0.6444, 0.9768, 0.9167], ["O", 0.4722, 0.2983, 0.8533], ["Hf", 0.7636, 0.6487, 0.883], ["Hf", 0.9736, 0.5241, 0.8242], ["O", 0.7486, 0.7803, 0.9127], ["Hf", 0.0765, 0.088, 0.7688], ["O", 0.533, 0.1308, 0.7387], ["O", 0.2123, 0.6428, 0.7452], ["Mg", 0.5119, 0.9918, 0.7643], ["O", 0.8938, 0.9763, 0.7927], ["Hf", 0.8299, 0.986, 0.6618], ["N", 0.759, 0.4607, 0.858], ["Hf", 0.4062, 0.1661, 0.7195], ["O", 0.6115, 0.4869, 0.9104], ["Hf", 0.0369, 0.6719, 0.9396], ["O", 0.0395, 0.2105, 0.7467], ["O", 0.3524, 0.4973, 0.6961], ["Mg", 0.4138, 0.4088, 0.8767], ["Hf", 0.3985, 0.6665, 0.7333], ["O", 0.4117, 0.044, 0.8582], ["Hf", 0.664, 0.7864, 0.7888], ["O", 0.7484, 0.7232, 0.7568], ["Hf", 0.9171, 0.4656, 0.8862], ["Mg", 0.3369, 0.351, 0.6639], ["O", 0.696, 0.6463, 0.6947], ["Hf", 0.4525, 0.6508, 0.8448], ["O", 0.0967, 0.5458, 0.9115], ["O", 0.3327, 0.4768, 0.7524], ["O", 0.3376, 0.7402, 0.831], ["O", 0.664, 0.8092, 0.9616], ["Hf", 0.3514, 0.8444, 0.6701], ["O", 0.17, 0.8489, 0.9619], ["O", 0.4899, 0.1653, 0.9132], ["O", 0.513, 0.5042, 0.6452], ["Mg", 0.3725, 0.3771, 0.7816], ["Hf", 0.3061, 0.9887, 0.932], ["O", 0.3032, 0.4513, 0.8491], ["Hf", 0.1627, 0.0204, 0.6691], ["O", 0.457, 0.7862, 0.6967], ["O", 0.9864, 0.0137, 0.959], ["O", 0.1768, 0.3544, 0.6423], ["N", 0.8608, 0.1782, 0.6471], ["O", 0.8071, 0.5043, 0.7987], ["Hf", 0.5977, 0.2327, 0.8728], ["O", 0.5219, 0.4947, 0.9634], ["O", 0.5907, 0.5864, 0.8587], ["Mg", 0.4921, 0.662, 0.6668], ["O", 0.3126, 0.16, 0.9588], ["Hf", 0.2071, 0.3326, 0.7223], ["O", 0.2833, 0.212, 0.7463], ["N", 0.5153, 0.8048, 0.7647], ["O", 0.9226, 0.8268, 0.8678], ["O", 0.0224, 0.5168, 0.9635], ["Mg", 0.692, 0.6482, 0.9454], ["Hf", 0.4891, 0.9492, 0.8328], ["Mg", 0.1172, 0.3348, 0.8313], ["O", 0.4967, 0.3239, 0.8], ["O", 0.0154, 0.5153, 0.639], ["O", 0.8469, 0.9492, 0.7027], ["Hf", 0.6618, 0.1553, 0.937], ["O", 0.5266, 0.5872, 0.8044], ["Hf", 0.6416, 0.4875, 0.8225], ["O", 0.6728, 0.1188, 0.8519], ["Mg", 0.4854, 0.7764, 0.9267], ["O", 0.8721, 0.5133, 0.6872], ["O", 0.3386, 0.6637, 0.9567], ["Mg", 0.2327, 0.6688, 0.7906], ["Hf", 0.3547, 0.1373, 0.822], ["O", 0.3521, 0.6944, 0.6429], ["O", 0.3221, 0.1711, 0.6417], ["O", 0.169, 0.0234, 0.9101], ["Hf", 0.916, 0.7039, 0.7778], ["O", 0.7979, 0.1284, 0.9611], ["N", 0.9693, 0.3617, 0.8564], ["Hf", 0.4874, 0.3399, 0.9371], ["O", 0.4217, 0.6999, 0.8861], ["O", 0.8247, 0.6351, 0.6405], ["Hf", 0.8553, 0.7886, 0.718], ["O", 0.0135, 0.8275, 0.6891], ["Mg", 0.1224, 0.8706, 0.8737], ["Hf", 0.001, 0.6782, 0.6613], ["O", 0.0232, 0.8968, 0.7531], ["O", 0.1744, 0.843, 0.6418], ["O", 0.8086, 0.7303, 0.8142], ["N", 0.3327, 0.0114, 0.6894], ["N", 0.7696, 0.2704, 0.9015], ["O", 0.6368, 0.3046, 0.9605], ["N", 0.4322, 0.0257, 0.8011], ["Hf", 0.8048, 0.961, 0.9341], ["O", 0.5165, 0.3182, 0.6905], ["O", 0.1509, 0.9816, 0.8353], ["O", 0.8668, 0.6669, 0.9618]]}, "definitions": "The barrier for holes is the channel's valence edge less the insulator's, and that for electrons is the insulator's conduction edge less the channel's. By our own rule, the glass's valence edge passes over one filled level for every 20 anions, which in oxides usually puts it 0.2 to 0.7 eV under the highest, and with nitrogen can put it further. Its conduction edge passes over up to as many empty levels that are spread over fewer than ten atoms.", "run_times": ["r²SCAN and HSE06 on the channel's crystal (4 atoms): 11 s on 16 vCPUs (Intel Xeon).", "melt, quench and vibrations of the glass with PET-MAD, 6 runs (105 atoms): 1,005 to 2,029 s each on 4 vCPUs (AMD EPYC, Intel Xeon).", "r²SCAN relaxation of the glass in the DFT code, 6 runs (105 atoms): 197 to 789 s each on 16 vCPUs (Intel Xeon).", "levels of the glass in the DFT code, once with HSE06 and twice with dielectric-dependent PBE0, 6 runs (105 atoms): 624 to 1,485 s each on 16 vCPUs (Intel Xeon).", "melt and quench of the insulator on the channel with PET-MAD, 10 runs (289 atoms): 1,126 to 2,081 s each on 16 vCPUs (AMD EPYC).", "r²SCAN relaxation of the stack in the DFT code, 10 runs (379 atoms): 362 to 1,571 s each on 16 vCPUs (Intel Xeon)."]}